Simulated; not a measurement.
{"formula": "Ca5Pt2Au", "space_group": "I4/mcm", "property": "relaxed structure and formation energy", "method": {"name": "r²SCAN", "program": "our DFT code", "known_error": "On alloys and other crystals with few anions or none in our tests, it missed measured formation enthalpies by 0.05 eV per atom and volumes by 1.5% on average. Its competing phases and elements may have used any of our builds. Put on one zero, their energies agreed within 0.13 meV per atom in nine of ten, but about one magnetic run in fifty ended in another state."}, "notes": ["A learned potential took the relaxation's first steps, and DFT finished it. No distortion of lower symmetry was looked for, except any that an order of spins or orbitals brings, so the crystal may be unstable against one.", "The values with spin–orbit coupling rest on a further run, with no atom moved. All the others leave it out. In our tests on six compounds, our DFT code and VASP differed by 0.01 eV per atom on average in the coupling's effect on the formation energy.", "The hull is built from a list of measured and predicted phases of these elements, in the same method. Most of those were relaxed by a learned potential and then loosely by DFT, which in a few left the potential's cell as it was.", "In our tests the cohesive energies of 22 transition metals missed by 0.4 eV per atom on average, and a compound carries its elements' errors in proportion.", "The states at the Fermi level are averaged over about 0.1 eV.", "A label such as Ca1 counts that element's sites, in the structure's order.", "The formation energy is relative to fcc Ca, fcc Pt and fcc Au.", "Our list of phases has no other structure of this formula, so none was compared."], "structure": {"cell": {"a": 7.673, "c": 14.276}, "sites": [["Ca", "4c", 0, 0, 0], ["Ca", "16l", 0.1709, 0.6709, 0.1375], ["Pt", "8h", 0.3729, 0.8729, 0], ["Au", "4a", 0, 0, 0.25]], "relaxed_in": "r²SCAN", "before_relaxation": {"source": "a calculated one from the Alexandria database", "space_group": "I4/mcm", "cell": {"a": 7.743, "c": 14.245}, "sites": [["Ca", "4c", 0, 0, 0], ["Ca", "16l", 0.1693, 0.6693, 0.1372], ["Pt", "8h", 0.3713, 0.8713, 0], ["Au", "4a", 0, 0, 0.25]]}}, "values": {"formation_energy_eV_per_atom": -0.838, "energy_above_hull_meV_per_atom": 0, "cohesive_energy_eV_per_atom": 3.99, "band_gap_eV": 0.0, "states_at_fermi_level_per_eV_per_atom": 0.58, "unenhanced_sommerfeld_coefficient_mJ_per_K2_per_mol_of_atoms": 1.36, "density_g_per_cm3": 6.22, "volume_Å3_per_atom": 26.27, "magnetic_order": "none", "formation_energy_with_spin_orbit_eV_per_atom": -0.815, "band_gap_with_spin_orbit_eV": 0.0, "states_at_fermi_level_with_spin_orbit_per_eV_per_atom": 0.55, "dimensions_of_bonding": 3, "is_polar": false, "nearest_neighbours_Å": {"Pt–Pt": 2.76, "Ca–Pt": 2.94, "Ca–Au": 3.27}, "neighbours": {"Ca1": "4 Pt at 3.02 Å, 8 Ca at 3.46 Å and 2 Au at 3.57 Å", "Ca2": "3 Pt (1 at 2.94 and 2 at 3.03 Å), 2 Au at 3.27 Å and 4 Ca (2 at 3.46, 1 at 3.64 and 1 at 3.71 Å)", "Pt": "1 Pt at 2.76 Å and 8 Ca (2 at 2.94, 2 at 3.02 and 4 at 3.03 Å)", "Au": "10 Ca (8 at 3.27 and 2 at 3.57 Å)"}, "lowest_mixture_of_other_formulas": [{"formula": "Ca7Pt3", "space_group": "Pnma", "share_of_atoms": 0.375, "formation_energy_eV_per_atom": -0.769, "structure_is_by_analogy": true}, {"formula": "Ca3Pt2", "space_group": "R-3", "share_of_atoms": 0.344, "formation_energy_eV_per_atom": -0.911, "structure_is_from": "the Materials Project"}, {"formula": "Ca5Au4", "space_group": "P2_1/c", "share_of_atoms": 0.281, "formation_energy_eV_per_atom": -0.795, "structure_is_from": "the Materials Project"}], "energy_above_that_mixture_meV_per_atom": -13}, "notes_on_the_results": {"notes": ["The relaxed crystal is itself among the listed phases, one from Alexandria.", "No lower state came from starting with parallel spins. The first, coarse run had moments, which died in the relaxation."]}, "run_times": {"relaxation_and_ground_state": ["The learned potential PET-MAD, first guess at the structure, which DFT may not use (16 atoms): 17 s on 4 vCPUs (AMD EPYC).", "Our DFT code, r²SCAN single point, 4 runs (16 atoms): from 14 s (75 k-points, light settings) to 29 s (75 k-points, spin-polarised, light settings) on 4 vCPUs (AMD EPYC), summing to 92 s.", "Our DFT code, r²SCAN single point (16 atoms, 245 k-points): 10 s on 16 vCPUs (AMD EPYC).", "Our DFT code, r²SCAN relaxation, 2 runs (16 atoms, 5×5×5 k-mesh, spin-polarised, 5 steps): 33 to 40 s each on 16 vCPUs (AMD EPYC).", "Our DFT code, r²SCAN single point with band energies (16 atoms, 5×5×5 k-mesh, bands at 70 k-points): 16 s on 16 vCPUs (AMD EPYC).", "Our DFT code, r²SCAN single point with density of states (16 atoms, 75 k-points, 600-point k-mesh for the density of states): 18 s on 16 vCPUs (AMD EPYC).", "Our DFT code, r²SCAN+SOC single point with density of states (16 atoms, 75 k-points, 600-point k-mesh for the density of states): 41 s on 16 vCPUs (AMD EPYC).", "Together these used 49 vCPU-minutes."]}}